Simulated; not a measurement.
{"formula": "GeSiO4", "space_group": "P3_121", "property": "large polarons", "method": {"name": "r²SCAN, by Fröhlich's model and Feynman's solution of it, from the band masses, the Born charges and the vibrations at Γ", "program": "dft", "known_error": "In our tests on six simple semiconductors and halides, the electrons' coupling lay within 20% of the value that follows from measurements in five (listed by Devreese, arXiv:cond-mat/0004497) and was half of it in CuCl (whose measured phonon we took from memory), and holes, edges of d or f bands and compounds of Pb, Bi or Po weren't tested."}, "notes": ["Masses are in electron masses, at the polar phonons' energy from each band edge, and α is the Fröhlich coupling. The model leaves out short-range forces, which can trap a carrier whatever its α.", "Here k is in the reciprocal vectors of the cell that is given.", "The remaining notes are on the crystal's structure and ground state.", "The gap in r²SCAN is typically 20 to 30% too narrow, by our tests."], "values": {"electron_frohlich_coupling": 1.76, "electron_polaron_binding_meV": 147, "electron_polaron_mass_m_e": 0.68, "hole_frohlich_coupling": null, "hole_polaron_binding_meV": null, "hole_polaron_mass_m_e": null, "mean_longitudinal_polar_phonon_meV": 82}, "structure": {"cell": {"a": 4.95, "c": 11.063}, "sites": [["Ge", "3a", 0.4577, 0, "1/3"], ["Si", "3b", 0.4588, 0, "5/6"], ["O", "6c", 0.1063, 0.7015, 0.2791], ["O", "6c", 0.1254, 0.7195, 0.7867]], "relaxed_in": "r²SCAN", "starting_structure": "an ordered model of a disordered alloy, made by putting other elements into a structure from the Materials Project or the Crystallography Open Database and relaxing it with the learned potential PET-OMat"}, "ground_state": {"method": "r²SCAN", "program": "dft", "energy_above_hull_meV_per_atom": 41, "magnetic_order": "none"}, "notes_on_the_results": {"notes": ["ε∞ is 2.63 and ε₀ is 5.19, and 1/ε∞ − 1/ε₀, as a mean over directions, is 0.187. The longitudinal polar modes that screen most lie between 37 and 140 meV. One mean stands for them only roughly.", "Electrons, at Γ: the conductivity mass is 0.49, and α uses ⟨√m⟩² = 0.49. Summed over the polar modes, α is 1.76, and with a mean phonon of 82 meV the length √(ħ/2mω) is 9.7 Å. The polaron is bound by 147 meV, and its mass is 0.68.", "Holes, at K: the conductivity mass is 5.5, and α uses ⟨√m⟩² = 7.8. Summed over the polar modes, α is 7.02, and with a mean phonon of 82 meV the length √(ħ/2mω) is 2.4 Å. The polaron is bound by 666 meV, and its mass is 650. With the band's anisotropy, the coupling is taken to add to the polaron's mass as α = 10.11 would in a round band. By direction and band, the masses run from about 1.9 to 17 or more, so one mass stands for them only roughly. The polaron's binding and mass are unsure, since so strongly coupled a carrier may well trap itself and hop, which a large polaron's model doesn't describe. None of these numbers for the holes counts as a value, since in r²SCAN another valley at a point near k = (0, 0.33, 0.26), or a flat stretch of the band, lies within 0.05 eV of their edge, and the model leaves that out."]}, "run_times": {"this_property": ["r²SCAN DFPT Γ-point phonons, permittivity and Born charges with their ground state (18 atoms, 50 k-points, 50-point k-mesh for the density and further k-points of its own for the field's response): 34 s on 16 vCPUs (AMD EPYC).", "r²SCAN single point with band energies, 2 runs (18 atoms, 50 k-points): 10 s (bands at 56 k-points) and 10 s (bands at 70 k-points) on 16 vCPUs (AMD EPYC).", "r²SCAN single point with band energies, 2 runs (18 atoms, 50 k-points, bands at 11 k-points): 10 to 12 s each on 4 vCPUs (Intel Xeon).", "Together these used 16 vCPU-minutes."]}}